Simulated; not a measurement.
{"material": "amorphous B₀.₇Hf₀.₃O₁N₀.₄₃ on GaN", "family": "amorphous insulators on GaN and silicon carbide", "design": {"channel": "GaN", "host": "B", "guest": "Hf", "share": 0.3, "nitrogen": 0.3}, "what": "one periodic stack of amorphous B₀.₇Hf₀.₃O₁N₀.₄₃ and GaN(0001), with two interfaces", "formula": "Ga120Hf16B37H18N145O59", "method": "Quenched from the melt with the learned potential PET-MAD, and partly relaxed in r²SCAN with the channel's inner planes held. The barriers use this stack's line-up, HSE06 edges for the channel, and dielectric-dependent PBE0 edges for the vibrating glass. The channel is two mirrored halves, whose backs are capped with hydrogen and face each other across a gap.", "check_against_measurements": {"summary": "Barriers for holes were compared with 18 photoemission values from three groups, mostly of simple oxides on GaN. A change of insulator within one group's values was 0.63 eV off, against 1.03 eV for predicting no change, but among the metal oxides alone it was hardly better than predicting no change. Barriers for electrons failed the same check (1.6 eV off, no better than no change), and oxynitrides, the interface's own dipole and the other properties are unchecked.", "properties": {"barrier for holes": {"bar": "missed, with an error in a change of 0.63 eV, where 0.5 was allowed and predicting no change gives 1.03", "least_change_taken_as_resolved": "0.65 eV"}}, "failed": {"barrier for electrons": "an error in a change of 1.63 eV, against a bar of 0.50 and 1.60 for predicting no change"}}, "known_limit": "Against 12 measured cases on GaN and SiC, ten of this method's conduction edges were within about 0.8 eV, as often high as low. MgO's was about 3 eV too low, and that of an oxide of Al and Ti 1.5 eV too high. So a change in the barrier for electrons between insulators was no better than predicting none.", "caveats": ["By our own rule, a cell is partly crystallised if its cations' strongest Bragg peak is over half a perfect crystal's. Glassy ones have 0.15 to 0.4 of it, and some lie between.", "The hybrid's gaps of these glasses can miss those of real films by about 2 eV either way. Silica's is 9.9 eV against a measured 8.9 (Afanas'ev and Stesmans, 2000), and MgO's barriers on GaN are 2.3 eV for holes and 0.1 for electrons, against a measured 1.2 and 2.8 (Supardan and colleagues, 2019)."], "quench_ps": 13.8, "partly_crystallised": false, "strongest_bragg_peak_of_the_cations": 0.222, "barriers_ev": {"electrons": 2.794, "holes": 0.476}, "r2scan_gap_at_one_k_point_ev": 1.423, "largest_force_left_ev_angstrom": 1.502, "structure_from_learned_potential": {"lattice_angstrom": [[9.567, 5.524, 0.0], [-9.567, 5.524, 0.0], [0.0, 0.0, 46.157]], "sites_fractional": [["Ga", 0.9918, 0.49, 0.6062], ["Ga", 0.1701, 0.8334, 0.6087], ["Ga", 0.9978, 0.9932, 0.6084], ["Ga", 0.1695, 0.3311, 0.6064], ["Ga", 0.3347, 0.6698, 0.6068], ["Ga", 0.3326, 0.1643, 0.6075], ["Ga", 0.5003, 0.4958, 0.608], ["Ga", 0.6662, 0.8295, 0.6055], ["Ga", 0.5078, 0.9994, 0.6067], ["Ga", 0.6736, 0.3323, 0.6097], ["Ga", 0.833, 0.6703, 0.6069], ["Ga", 0.8339, 0.1643, 0.6088], ["N", 0.1615, 0.6615, 0.5949], ["N", 0.3393, 0.0006, 0.5946], ["N", 0.165, 0.1614, 0.5941], ["N", 0.3349, 0.5007, 0.5942], ["N", 0.501, 0.8324, 0.5927], ["N", 0.5017, 0.3292, 0.5945], ["N", 0.6643, 0.6636, 0.5932], ["N", 0.8344, 0.9973, 0.5939], ["N", 0.6704, 0.167, 0.594], ["N", 0.8293, 0.5031, 0.5937], ["N", 0.0038, 0.8316, 0.5939], ["N", 0.002, 0.3265, 0.5933], ["Ga", 0.1656, 0.6661, 0.5519], ["Ga", 0.3343, 0.0004, 0.5518], ["Ga", 0.1662, 0.1656, 0.5516], ["Ga", 0.3339, 0.5002, 0.5516], ["Ga", 0.5002, 0.8333, 0.5507], ["Ga", 0.5007, 0.3327, 0.5521], ["Ga", 0.6663, 0.666, 0.5511], ["Ga", 0.8341, 0.0004, 0.5517], ["Ga", 0.6675, 0.1674, 0.5517], ["Ga", 0.8318, 0.5002, 0.5515], ["Ga", 0.0007, 0.8333, 0.5516], ["Ga", 1.0, 0.3317, 0.5513], ["N", 0.0, 0.5, 0.5377], ["N", 0.1667, 0.8333, 0.5377], ["N", 0.0, 0.0, 0.5377], ["N", 0.1667, 0.3333, 0.5377], ["N", 0.3333, 0.6667, 0.5377], ["N", 0.3333, 0.1667, 0.5377], ["N", 0.5, 0.5, 0.5377], ["N", 0.6667, 0.8333, 0.5377], ["N", 0.5, 0.0, 0.5377], ["N", 0.6667, 0.3333, 0.5377], ["N", 0.8333, 0.6667, 0.5377], ["N", 0.8333, 0.1667, 0.5377], ["Ga", 0.0, 0.5, 0.4953], ["Ga", 0.1667, 0.8333, 0.4953], ["Ga", 0.0, 0.0, 0.4953], ["Ga", 0.1667, 0.3333, 0.4953], ["Ga", 0.3333, 0.6667, 0.4953], ["Ga", 0.3333, 0.1667, 0.4953], ["Ga", 0.5, 0.5, 0.4953], ["Ga", 0.6667, 0.8333, 0.4953], ["Ga", 0.5, 0.0, 0.4953], ["Ga", 0.6667, 0.3333, 0.4953], ["Ga", 0.8333, 0.6667, 0.4953], ["Ga", 0.8333, 0.1667, 0.4953], ["N", 0.1667, 0.6667, 0.4815], ["N", 0.3333, 1.0, 0.4815], ["N", 0.1667, 0.1667, 0.4815], ["N", 0.3333, 0.5, 0.4815], ["N", 0.5, 0.8333, 0.4815], ["N", 0.5, 0.3333, 0.4815], ["N", 0.6667, 0.6667, 0.4815], ["N", 0.8333, 1.0, 0.4815], ["N", 0.6667, 0.1667, 0.4815], ["N", 0.8333, 0.5, 0.4815], ["N", 0.0, 0.8333, 0.4815], ["N", 1.0, 0.3333, 0.4815], ["Ga", 0.1667, 0.6667, 0.4391], ["Ga", 0.3333, 1.0, 0.4391], ["Ga", 0.1667, 0.1667, 0.4391], ["Ga", 0.3333, 0.5, 0.4391], ["Ga", 0.5, 0.8333, 0.4391], ["Ga", 0.5, 0.3333, 0.4391], ["Ga", 0.6667, 0.6667, 0.4391], ["Ga", 0.8333, 1.0, 0.4391], ["Ga", 0.6667, 0.1667, 0.4391], ["Ga", 0.8333, 0.5, 0.4391], ["Ga", 0.0, 0.8333, 0.4391], ["Ga", 1.0, 0.3333, 0.4391], ["N", 0.0, 0.5, 0.4252], ["N", 0.1667, 0.8333, 0.4252], ["N", 0.0, 0.0, 0.4252], ["N", 0.1667, 0.3333, 0.4252], ["N", 0.3333, 0.6667, 0.4252], ["N", 0.3333, 0.1667, 0.4252], ["N", 0.5, 0.5, 0.4252], ["N", 0.6667, 0.8333, 0.4252], ["N", 0.5, 0.0, 0.4252], ["N", 0.6667, 0.3333, 0.4252], ["N", 0.8333, 0.6667, 0.4252], ["N", 0.8333, 0.1667, 0.4252], ["Ga", 0.0, 0.5, 0.3828], ["Ga", 0.1667, 0.8333, 0.3828], ["Ga", 0.0, 0.0, 0.3828], ["Ga", 0.1667, 0.3333, 0.3828], ["Ga", 0.3333, 0.6667, 0.3828], ["Ga", 0.3333, 0.1667, 0.3828], ["Ga", 0.5, 0.5, 0.3828], ["Ga", 0.6667, 0.8333, 0.3828], ["Ga", 0.5, 0.0, 0.3828], ["Ga", 0.6667, 0.3333, 0.3828], ["Ga", 0.8333, 0.6667, 0.3828], ["Ga", 0.8333, 0.1667, 0.3828], ["N", 0.1667, 0.6667, 0.3689], ["N", 0.3333, 1.0, 0.3689], ["N", 0.1667, 0.1667, 0.3689], ["N", 0.3333, 0.5, 0.3689], ["N", 0.5, 0.8333, 0.3689], ["N", 0.5, 0.3333, 0.3689], ["N", 0.6667, 0.6667, 0.3689], ["N", 0.8333, 1.0, 0.3689], ["N", 0.6667, 0.1667, 0.3689], ["N", 0.8333, 0.5, 0.3689], ["N", 0.0, 0.8333, 0.3689], ["N", 1.0, 0.3333, 0.3689], ["H", 0.3333, 1.0, 0.3468], ["H", 0.1667, 0.1667, 0.3468], ["H", 0.3333, 0.5, 0.3468], ["H", 0.5, 0.8333, 0.3468], ["H", 0.6667, 0.6667, 0.3468], ["H", 0.6667, 0.1667, 0.3468], ["H", 0.8333, 0.5, 0.3468], ["H", 0.0, 0.8333, 0.3468], ["H", 1.0, 0.3333, 0.3468], ["Ga", 0.9891, 0.4963, 0.9995], ["Ga", 0.155, 0.8296, 0.997], ["Ga", 0.9973, 0.0011, 0.0063], ["Ga", 0.1714, 0.3342, 0.001], ["Ga", 0.3171, 0.6554, 0.0003], ["Ga", 0.3203, 0.1595, 0.9962], ["Ga", 0.4985, 0.4982, 0.0018], ["Ga", 0.6545, 0.8206, 0.0012], ["Ga", 0.4987, 0.9961, 0.9993], ["Ga", 0.6667, 0.3319, 0.006], ["Ga", 0.8293, 0.662, 0.0038], ["Ga", 0.8316, 0.1671, 0.9972], ["N", 0.1542, 0.6658, 0.0134], ["N", 0.3286, 0.9952, 0.0107], ["N", 0.163, 0.1664, 0.0153], ["N", 0.3341, 0.5001, 0.0155], ["N", 0.4879, 0.8251, 0.014], ["N", 0.4927, 0.325, 0.0122], ["N", 0.6661, 0.6649, 0.0158], ["N", 0.8248, 0.9958, 0.0119], ["N", 0.6642, 0.1634, 0.0141], ["N", 0.8273, 0.4979, 0.0173], ["N", 0.995, 0.8336, 0.0148], ["N", 0.9999, 0.3318, 0.0128], ["Ga", 0.1649, 0.667, 0.0558], ["Ga", 0.3326, 0.9992, 0.0547], ["Ga", 0.1681, 0.1684, 0.0574], ["Ga", 0.3334, 0.5007, 0.057], ["Ga", 0.4974, 0.8319, 0.0563], ["Ga", 0.4976, 0.3318, 0.0563], ["Ga", 0.6666, 0.6667, 0.0575], ["Ga", 0.8311, 1.0, 0.0564], ["Ga", 0.6665, 0.165, 0.0568], ["Ga", 0.8339, 0.5001, 0.0585], ["Ga", 0.0006, 0.8328, 0.0573], ["Ga", 0.0001, 0.3333, 0.0555], ["N", 0.0, 0.5, 0.0701], ["N", 0.1667, 0.8333, 0.0701], ["N", 0.0, 0.0, 0.0701], ["N", 0.1667, 0.3333, 0.0701], ["N", 0.3333, 0.6667, 0.0701], ["N", 0.3333, 0.1667, 0.0701], ["N", 0.5, 0.5, 0.0701], ["N", 0.6667, 0.8333, 0.0701], ["N", 0.5, 0.0, 0.0701], ["N", 0.6667, 0.3333, 0.0701], ["N", 0.8333, 0.6667, 0.0701], ["N", 0.8333, 0.1667, 0.0701], ["Ga", 0.0, 0.5, 0.1125], ["Ga", 0.1667, 0.8333, 0.1125], ["Ga", 0.0, 0.0, 0.1125], ["Ga", 0.1667, 0.3333, 0.1125], ["Ga", 0.3333, 0.6667, 0.1125], ["Ga", 0.3333, 0.1667, 0.1125], ["Ga", 0.5, 0.5, 0.1125], ["Ga", 0.6667, 0.8333, 0.1125], ["Ga", 0.5, 0.0, 0.1125], ["Ga", 0.6667, 0.3333, 0.1125], ["Ga", 0.8333, 0.6667, 0.1125], ["Ga", 0.8333, 0.1667, 0.1125], ["N", 0.1667, 0.6667, 0.1264], ["N", 0.3333, 1.0, 0.1264], ["N", 0.1667, 0.1667, 0.1264], ["N", 0.3333, 0.5, 0.1264], ["N", 0.5, 0.8333, 0.1264], ["N", 0.5, 0.3333, 0.1264], ["N", 0.6667, 0.6667, 0.1264], ["N", 0.8333, 1.0, 0.1264], ["N", 0.6667, 0.1667, 0.1264], ["N", 0.8333, 0.5, 0.1264], ["N", 0.0, 0.8333, 0.1264], ["N", 1.0, 0.3333, 0.1264], ["Ga", 0.1667, 0.6667, 0.1688], ["Ga", 0.3333, 1.0, 0.1688], ["Ga", 0.1667, 0.1667, 0.1688], ["Ga", 0.3333, 0.5, 0.1688], ["Ga", 0.5, 0.8333, 0.1688], ["Ga", 0.5, 0.3333, 0.1688], ["Ga", 0.6667, 0.6667, 0.1688], ["Ga", 0.8333, 1.0, 0.1688], ["Ga", 0.6667, 0.1667, 0.1688], ["Ga", 0.8333, 0.5, 0.1688], ["Ga", 0.0, 0.8333, 0.1688], ["Ga", 1.0, 0.3333, 0.1688], ["N", 0.0, 0.5, 0.1827], ["N", 0.1667, 0.8333, 0.1827], ["N", 0.0, 0.0, 0.1827], ["N", 0.1667, 0.3333, 0.1827], ["N", 0.3333, 0.6667, 0.1827], ["N", 0.3333, 0.1667, 0.1827], ["N", 0.5, 0.5, 0.1827], ["N", 0.6667, 0.8333, 0.1827], ["N", 0.5, 0.0, 0.1827], ["N", 0.6667, 0.3333, 0.1827], ["N", 0.8333, 0.6667, 0.1827], ["N", 0.8333, 0.1667, 0.1827], ["Ga", 0.0, 0.5, 0.2251], ["Ga", 0.1667, 0.8333, 0.2251], ["Ga", 0.0, 0.0, 0.2251], ["Ga", 0.1667, 0.3333, 0.2251], ["Ga", 0.3333, 0.6667, 0.2251], ["Ga", 0.3333, 0.1667, 0.2251], ["Ga", 0.5, 0.5, 0.2251], ["Ga", 0.6667, 0.8333, 0.2251], ["Ga", 0.5, 0.0, 0.2251], ["Ga", 0.6667, 0.3333, 0.2251], ["Ga", 0.8333, 0.6667, 0.2251], ["Ga", 0.8333, 0.1667, 0.2251], ["N", 0.1667, 0.6667, 0.2389], ["N", 0.3333, 1.0, 0.2389], ["N", 0.1667, 0.1667, 0.2389], ["N", 0.3333, 0.5, 0.2389], ["N", 0.5, 0.8333, 0.2389], ["N", 0.5, 0.3333, 0.2389], ["N", 0.6667, 0.6667, 0.2389], ["N", 0.8333, 1.0, 0.2389], ["N", 0.6667, 0.1667, 0.2389], ["N", 0.8333, 0.5, 0.2389], ["N", 0.0, 0.8333, 0.2389], ["N", 1.0, 0.3333, 0.2389], ["H", 0.3333, 1.0, 0.261], ["H", 0.1667, 0.1667, 0.261], ["H", 0.3333, 0.5, 0.261], ["H", 0.5, 0.8333, 0.261], ["H", 0.6667, 0.6667, 0.261], ["H", 0.6667, 0.1667, 0.261], ["H", 0.8333, 0.5, 0.261], ["H", 0.0, 0.8333, 0.261], ["H", 1.0, 0.3333, 0.261], ["B", 0.6201, 0.7742, 0.757], ["B", 0.6807, 0.5953, 0.7572], ["B", 0.4807, 0.922, 0.8727], ["O", 0.5173, 0.7945, 0.7691], ["B", 0.2032, 0.7467, 0.7191], ["N", 0.6532, 0.8042, 0.7269], ["O", 0.7969, 0.6266, 0.7423], ["O", 0.6129, 0.4892, 0.7012], ["O", 0.0659, 0.5055, 0.6662], ["O", 0.6438, 0.2057, 0.9283], ["N", 0.8208, 0.1879, 0.9565], ["O", 0.8595, 0.8157, 0.6907], ["Hf", 0.8021, 0.0774, 0.8716], ["B", 0.6744, 0.9611, 0.656], ["B", 0.3653, 0.2874, 0.8208], ["B", 0.5744, 0.8846, 0.9548], ["B", 0.1532, 0.4044, 0.8596], ["O", 0.8926, 0.9651, 0.85], ["O", 0.8236, 0.7088, 0.6471], ["O", 0.2025, 0.8892, 0.7914], ["Hf", 0.8856, 0.3451, 0.8341], ["N", 0.962, 0.1703, 0.792], ["B", 0.6059, 0.8834, 0.7101], ["N", 0.6182, 0.7536, 0.8388], ["B", 0.8463, 0.5207, 0.9486], ["O", 0.8507, 0.4024, 0.7955], ["Hf", 0.247, 0.5187, 0.6698], ["O", 0.5385, 0.2722, 0.8763], ["B", 0.4227, 0.4443, 0.7721], ["O", 0.2484, 0.6984, 0.6963], ["O", 0.7879, 0.5004, 0.9223], ["N", 0.0886, 0.3928, 0.8351], ["Hf", 0.7103, 0.3378, 0.8951], ["O", 0.625, 0.2821, 0.6493], ["B", 0.924, 0.3357, 0.9491], ["B", 0.2752, 0.0754, 0.9371], ["O", 0.3195, 0.2747, 0.9], ["O", 0.3098, 0.1791, 0.649], ["N", 0.787, 0.1383, 0.8306], ["O", 0.0955, 0.8277, 0.9589], ["O", 0.4681, 0.1015, 0.6862], ["O", 0.4443, 0.6189, 0.693], ["O", 0.8617, 0.6434, 0.9641], ["B", 0.5323, 0.6017, 0.8978], ["O", 0.8086, 0.4757, 0.8529], ["O", 0.5411, 0.9731, 0.6485], ["N", 0.2213, 0.4044, 0.8831], ["O", 0.2277, 0.3732, 0.9619], ["O", 0.7288, 0.9583, 0.7947], ["B", 0.1953, 0.9667, 0.73], ["O", 0.332, 0.2961, 0.8495], ["N", 0.6935, 0.7191, 0.7731], ["O", 0.4783, 0.8662, 0.7145], ["O", 0.1782, 0.3317, 0.6477], ["B", 0.5182, 0.4191, 0.7239], ["B", 0.0835, 0.8735, 0.779], ["O", 0.8151, 0.589, 0.8072], ["N", 0.9832, 0.1031, 0.8934], ["O", 0.4398, 0.7855, 0.8637], ["O", 0.6612, 0.8325, 0.6473], ["O", 0.1474, 0.543, 0.7873], ["N", 0.3927, 0.3029, 0.7127], ["O", 0.214, 0.8723, 0.7113], ["O", 0.7802, 0.6795, 0.8476], ["N", 0.2472, 0.133, 0.9591], ["B", 0.9658, 0.7714, 0.9479], ["O", 0.073, 0.8852, 0.7483], ["N", 0.9884, 0.973, 0.65], ["O", 0.4036, 0.981, 0.8666], ["O", 0.845, 0.3464, 0.6875], ["Hf", 0.3823, 0.0528, 0.7852], ["B", 0.0103, 0.0298, 0.8693], ["B", 0.8997, 0.8374, 0.6614], ["Hf", 0.3656, 0.6534, 0.7316], ["O", 0.6881, 0.9763, 0.6884], ["O", 0.8436, 0.2804, 0.8784], ["B", 0.9842, 0.1475, 0.7616], ["Hf", 0.3381, 0.117, 0.8731], ["Hf", 0.1307, 0.1467, 0.6704], ["N", 0.9037, 0.8062, 0.9255], ["N", 0.8963, 0.4416, 0.9629], ["N", 0.2049, 0.691, 0.746], ["N", 0.5606, 0.0353, 0.7759], ["B", 0.9287, 0.4108, 0.6643], ["O", 0.2132, 0.8686, 0.6473], ["O", 0.6726, 0.1574, 0.7272], ["O", 0.4974, 0.8697, 0.8165], ["N", 0.6785, 0.7147, 0.8917], ["O", 0.6103, 0.9886, 0.8867], ["N", 0.5664, 0.9988, 0.9595], ["O", 0.4772, 0.5037, 0.8771], ["B", 0.3105, 0.1697, 0.7242], ["O", 0.2071, 0.4586, 0.7137], ["O", 0.9983, 0.6302, 0.7754], ["B", 0.831, 0.0962, 0.8054], ["Hf", 0.1611, 0.374, 0.7905], ["N", 0.3201, 0.0863, 0.7469], ["B", 0.7967, 0.5707, 0.8367], ["O", 0.7833, 0.1002, 0.6477], ["B", 0.617, 0.0949, 0.7502], ["O", 0.2995, 0.0291, 0.9141], ["O", 0.5417, 0.5329, 0.9638], ["B", 0.1169, 0.3191, 0.7209], ["N", 0.3536, 0.3673, 0.7979], ["B", 0.5151, 0.7971, 0.8391], ["B", 0.8872, 0.5356, 0.791], ["O", 0.3932, 0.1782, 0.8175], ["B", 0.1168, 0.6197, 0.7695], ["O", 0.9208, 0.0221, 0.748], ["B", 0.1782, 0.4639, 0.9531], ["O", 0.8776, 0.3805, 0.6366], ["Hf", 0.7978, 0.8224, 0.8111], ["N", 0.0912, 0.2789, 0.7502], ["N", 0.5939, 0.7768, 0.9603], ["O", 0.0568, 0.226, 0.6987], ["B", 0.7956, 0.7598, 0.9089], ["O", 0.4682, 0.6001, 0.9228], ["O", 0.2366, 0.5956, 0.9635], ["Hf", 0.8619, 0.8325, 0.7339], ["N", 0.5109, 0.4887, 0.6486], ["Hf", 0.1394, 0.2577, 0.9171], ["Hf", 0.6229, 0.6473, 0.6745], ["Hf", 0.6749, 0.1674, 0.6795], ["B", 0.3426, 0.3763, 0.8769], ["B", 0.6796, 0.7104, 0.8598], ["N", 0.054, 0.3796, 0.9357], ["O", 0.1846, 0.0701, 0.7094], ["Hf", 0.3556, 0.8895, 0.6731], ["B", 0.5725, 0.9131, 0.7902], ["N", 0.5463, 0.4658, 0.7541], ["O", 0.3555, 0.5126, 0.7619], ["O", 0.1276, 0.0246, 0.8651], ["Hf", 0.4848, 0.3119, 0.6704], ["B", 0.6805, 0.1356, 0.9466], ["O", 0.3428, 0.6943, 0.6466], ["O", 0.9808, 0.8704, 0.7948], ["B", 0.5352, 0.6336, 0.9491]]}, "structure_after_r2scan": {"lattice_angstrom": [[9.567, 5.524, 0.0], [-9.567, 5.524, 0.0], [0.0, 0.0, 46.157]], "sites_fractional": [["Ga", 0.9934, 0.4913, 0.6066], ["Ga", 0.1715, 0.8352, 0.6086], ["Ga", 0.9994, 0.996, 0.609], ["Ga", 0.1722, 0.334, 0.6069], ["Ga", 0.3354, 0.6702, 0.6073], ["Ga", 0.335, 0.1676, 0.6082], ["Ga", 0.5047, 0.4994, 0.6086], ["Ga", 0.6671, 0.8317, 0.6059], ["Ga", 0.5079, 0.0007, 0.6072], ["Ga", 0.6754, 0.3332, 0.6101], ["Ga", 0.8349, 0.6736, 0.6076], ["Ga", 0.8344, 0.1678, 0.6091], ["N", 0.1628, 0.6628, 0.5947], ["N", 0.3407, 0.0033, 0.5946], ["N", 0.1669, 0.1638, 0.5944], ["N", 0.3378, 0.5026, 0.5943], ["N", 0.5014, 0.8336, 0.5929], ["N", 0.5036, 0.3315, 0.5946], ["N", 0.6674, 0.6674, 0.5932], ["N", 0.8356, 0.9996, 0.594], ["N", 0.67, 0.1675, 0.5937], ["N", 0.831, 0.5061, 0.5939], ["N", 0.0055, 0.8345, 0.594], ["N", 0.0047, 0.3288, 0.5933], ["Ga", 0.1657, 0.6662, 0.5521], ["Ga", 0.3347, 0.001, 0.552], ["Ga", 0.1663, 0.1659, 0.552], ["Ga", 0.3343, 0.5004, 0.5519], ["Ga", 0.5003, 0.8336, 0.5511], ["Ga", 0.5009, 0.3331, 0.5524], ["Ga", 0.6666, 0.6664, 0.5514], ["Ga", 0.8342, 0.0007, 0.552], ["Ga", 0.6674, 0.1673, 0.5518], ["Ga", 0.832, 0.5008, 0.5518], ["Ga", 0.0008, 0.8335, 0.5519], ["Ga", 0.0003, 0.3319, 0.5515], ["N", 0.0, 0.5, 0.5377], ["N", 0.1667, 0.8333, 0.5377], ["N", 0.0, 0.0, 0.5377], ["N", 0.1667, 0.3333, 0.5377], ["N", 0.3333, 0.6667, 0.5377], ["N", 0.3333, 0.1667, 0.5377], ["N", 0.5, 0.5, 0.5377], ["N", 0.6667, 0.8333, 0.5377], ["N", 0.5, 0.0, 0.5377], ["N", 0.6667, 0.3333, 0.5377], ["N", 0.8333, 0.6667, 0.5377], ["N", 0.8333, 0.1667, 0.5377], ["Ga", 0.0, 0.5, 0.4953], ["Ga", 0.1667, 0.8333, 0.4953], ["Ga", 0.0, 0.0, 0.4953], ["Ga", 0.1667, 0.3333, 0.4953], ["Ga", 0.3333, 0.6667, 0.4953], ["Ga", 0.3333, 0.1667, 0.4953], ["Ga", 0.5, 0.5, 0.4953], ["Ga", 0.6667, 0.8333, 0.4953], ["Ga", 0.5, 0.0, 0.4953], ["Ga", 0.6667, 0.3333, 0.4953], ["Ga", 0.8333, 0.6667, 0.4953], ["Ga", 0.8333, 0.1667, 0.4953], ["N", 0.1667, 0.6667, 0.4815], ["N", 0.3333, 1.0, 0.4815], ["N", 0.1667, 0.1667, 0.4815], ["N", 0.3333, 0.5, 0.4815], ["N", 0.5, 0.8333, 0.4815], ["N", 0.5, 0.3333, 0.4815], ["N", 0.6667, 0.6667, 0.4815], ["N", 0.8333, 1.0, 0.4815], ["N", 0.6667, 0.1667, 0.4815], ["N", 0.8333, 0.5, 0.4815], ["N", 0.0, 0.8333, 0.4815], ["N", 1.0, 0.3333, 0.4815], ["Ga", 0.1667, 0.6667, 0.4391], ["Ga", 0.3333, 1.0, 0.4391], ["Ga", 0.1667, 0.1667, 0.4391], ["Ga", 0.3333, 0.5, 0.4391], ["Ga", 0.5, 0.8333, 0.4391], ["Ga", 0.5, 0.3333, 0.4391], ["Ga", 0.6667, 0.6667, 0.4391], ["Ga", 0.8333, 1.0, 0.4391], ["Ga", 0.6667, 0.1667, 0.4391], ["Ga", 0.8333, 0.5, 0.4391], ["Ga", 0.0, 0.8333, 0.4391], ["Ga", 1.0, 0.3333, 0.4391], ["N", 0.0, 0.5, 0.4252], ["N", 0.1667, 0.8333, 0.4252], ["N", 0.0, 0.0, 0.4252], ["N", 0.1667, 0.3333, 0.4252], ["N", 0.3333, 0.6667, 0.4252], ["N", 0.3333, 0.1667, 0.4252], ["N", 0.5, 0.5, 0.4252], ["N", 0.6667, 0.8333, 0.4252], ["N", 0.5, 0.0, 0.4252], ["N", 0.6667, 0.3333, 0.4252], ["N", 0.8333, 0.6667, 0.4252], ["N", 0.8333, 0.1667, 0.4252], ["Ga", 0.0, 0.5, 0.3828], ["Ga", 0.1667, 0.8333, 0.3828], ["Ga", 0.0, 0.0, 0.3828], ["Ga", 0.1667, 0.3333, 0.3828], ["Ga", 0.3333, 0.6667, 0.3828], ["Ga", 0.3333, 0.1667, 0.3828], ["Ga", 0.5, 0.5, 0.3828], ["Ga", 0.6667, 0.8333, 0.3828], ["Ga", 0.5, 0.0, 0.3828], ["Ga", 0.6667, 0.3333, 0.3828], ["Ga", 0.8333, 0.6667, 0.3828], ["Ga", 0.8333, 0.1667, 0.3828], ["N", 0.1667, 0.6667, 0.3689], ["N", 0.3333, 1.0, 0.3689], ["N", 0.1667, 0.1667, 0.3689], ["N", 0.3333, 0.5, 0.3689], ["N", 0.5, 0.8333, 0.3689], ["N", 0.5, 0.3333, 0.3689], ["N", 0.6667, 0.6667, 0.3689], ["N", 0.8333, 1.0, 0.3689], ["N", 0.6667, 0.1667, 0.3689], ["N", 0.8333, 0.5, 0.3689], ["N", 0.0, 0.8333, 0.3689], ["N", 1.0, 0.3333, 0.3689], ["H", 0.3333, 1.0, 0.3468], ["H", 0.1667, 0.1667, 0.3468], ["H", 0.3333, 0.5, 0.3468], ["H", 0.5, 0.8333, 0.3468], ["H", 0.6667, 0.6667, 0.3468], ["H", 0.6667, 0.1667, 0.3468], ["H", 0.8333, 0.5, 0.3468], ["H", 0.0, 0.8333, 0.3468], ["H", 1.0, 0.3333, 0.3468], ["Ga", 0.9883, 0.4976, 0.9997], ["Ga", 0.156, 0.8305, 0.9966], ["Ga", 0.0218, 0.0117, 0.9978], ["Ga", 0.172, 0.3382, 0.0013], ["Ga", 0.3195, 0.6574, 0.9997], ["Ga", 0.3185, 0.1599, 0.9977], ["Ga", 0.501, 0.4996, 0.001], ["Ga", 0.6601, 0.8239, 0.0], ["Ga", 0.5017, 0.9984, 0.9994], ["Ga", 0.6801, 0.3373, 0.0014], ["Ga", 0.8336, 0.6667, 0.0044], ["Ga", 0.8338, 0.1639, 0.9969], ["N", 0.1561, 0.6676, 0.0132], ["N", 0.3307, 0.9958, 0.0109], ["N", 0.1706, 0.1773, 0.0168], ["N", 0.3366, 0.5023, 0.0151], ["N", 0.4918, 0.8275, 0.014], ["N", 0.4989, 0.3263, 0.0105], ["N", 0.6672, 0.6658, 0.0154], ["N", 0.8352, 0.9963, 0.0101], ["N", 0.6683, 0.1654, 0.0137], ["N", 0.8304, 0.5027, 0.0178], ["N", 0.9998, 0.8374, 0.0141], ["N", 0.999, 0.3337, 0.0128], ["Ga", 0.1648, 0.6671, 0.0556], ["Ga", 0.3326, 0.9987, 0.0549], ["Ga", 0.1663, 0.1677, 0.0575], ["Ga", 0.3336, 0.5006, 0.0567], ["Ga", 0.4982, 0.8322, 0.0561], ["Ga", 0.4994, 0.3315, 0.0552], ["Ga", 0.6666, 0.667, 0.0572], ["Ga", 0.8356, 0.0, 0.0545], ["Ga", 0.667, 0.1661, 0.0562], ["Ga", 0.8334, 0.5001, 0.0584], ["Ga", 0.0011, 0.8356, 0.0563], ["Ga", 0.9997, 0.333, 0.0555], ["N", 0.0, 0.5, 0.0701], ["N", 0.1667, 0.8333, 0.0701], ["N", 0.0, 0.0, 0.0701], ["N", 0.1667, 0.3333, 0.0701], ["N", 0.3333, 0.6667, 0.0701], ["N", 0.3333, 0.1667, 0.0701], ["N", 0.5, 0.5, 0.0701], ["N", 0.6667, 0.8333, 0.0701], ["N", 0.5, 0.0, 0.0701], ["N", 0.6667, 0.3333, 0.0701], ["N", 0.8333, 0.6667, 0.0701], ["N", 0.8333, 0.1667, 0.0701], ["Ga", 0.0, 0.5, 0.1125], ["Ga", 0.1667, 0.8333, 0.1125], ["Ga", 0.0, 0.0, 0.1125], ["Ga", 0.1667, 0.3333, 0.1125], ["Ga", 0.3333, 0.6667, 0.1125], ["Ga", 0.3333, 0.1667, 0.1125], ["Ga", 0.5, 0.5, 0.1125], ["Ga", 0.6667, 0.8333, 0.1125], ["Ga", 0.5, 0.0, 0.1125], ["Ga", 0.6667, 0.3333, 0.1125], ["Ga", 0.8333, 0.6667, 0.1125], ["Ga", 0.8333, 0.1667, 0.1125], ["N", 0.1667, 0.6667, 0.1264], ["N", 0.3333, 1.0, 0.1264], ["N", 0.1667, 0.1667, 0.1264], ["N", 0.3333, 0.5, 0.1264], ["N", 0.5, 0.8333, 0.1264], ["N", 0.5, 0.3333, 0.1264], ["N", 0.6667, 0.6667, 0.1264], ["N", 0.8333, 1.0, 0.1264], ["N", 0.6667, 0.1667, 0.1264], ["N", 0.8333, 0.5, 0.1264], ["N", 0.0, 0.8333, 0.1264], ["N", 1.0, 0.3333, 0.1264], ["Ga", 0.1667, 0.6667, 0.1688], ["Ga", 0.3333, 1.0, 0.1688], ["Ga", 0.1667, 0.1667, 0.1688], ["Ga", 0.3333, 0.5, 0.1688], ["Ga", 0.5, 0.8333, 0.1688], ["Ga", 0.5, 0.3333, 0.1688], ["Ga", 0.6667, 0.6667, 0.1688], ["Ga", 0.8333, 1.0, 0.1688], ["Ga", 0.6667, 0.1667, 0.1688], ["Ga", 0.8333, 0.5, 0.1688], ["Ga", 0.0, 0.8333, 0.1688], ["Ga", 1.0, 0.3333, 0.1688], ["N", 0.0, 0.5, 0.1827], ["N", 0.1667, 0.8333, 0.1827], ["N", 0.0, 0.0, 0.1827], ["N", 0.1667, 0.3333, 0.1827], ["N", 0.3333, 0.6667, 0.1827], ["N", 0.3333, 0.1667, 0.1827], ["N", 0.5, 0.5, 0.1827], ["N", 0.6667, 0.8333, 0.1827], ["N", 0.5, 0.0, 0.1827], ["N", 0.6667, 0.3333, 0.1827], ["N", 0.8333, 0.6667, 0.1827], ["N", 0.8333, 0.1667, 0.1827], ["Ga", 0.0, 0.5, 0.2251], ["Ga", 0.1667, 0.8333, 0.2251], ["Ga", 0.0, 0.0, 0.2251], ["Ga", 0.1667, 0.3333, 0.2251], ["Ga", 0.3333, 0.6667, 0.2251], ["Ga", 0.3333, 0.1667, 0.2251], ["Ga", 0.5, 0.5, 0.2251], ["Ga", 0.6667, 0.8333, 0.2251], ["Ga", 0.5, 0.0, 0.2251], ["Ga", 0.6667, 0.3333, 0.2251], ["Ga", 0.8333, 0.6667, 0.2251], ["Ga", 0.8333, 0.1667, 0.2251], ["N", 0.1667, 0.6667, 0.2389], ["N", 0.3333, 1.0, 0.2389], ["N", 0.1667, 0.1667, 0.2389], ["N", 0.3333, 0.5, 0.2389], ["N", 0.5, 0.8333, 0.2389], ["N", 0.5, 0.3333, 0.2389], ["N", 0.6667, 0.6667, 0.2389], ["N", 0.8333, 1.0, 0.2389], ["N", 0.6667, 0.1667, 0.2389], ["N", 0.8333, 0.5, 0.2389], ["N", 0.0, 0.8333, 0.2389], ["N", 1.0, 0.3333, 0.2389], ["H", 0.3333, 1.0, 0.261], ["H", 0.1667, 0.1667, 0.261], ["H", 0.3333, 0.5, 0.261], ["H", 0.5, 0.8333, 0.261], ["H", 0.6667, 0.6667, 0.261], ["H", 0.6667, 0.1667, 0.261], ["H", 0.8333, 0.5, 0.261], ["H", 0.0, 0.8333, 0.261], ["H", 1.0, 0.3333, 0.261], ["B", 0.6191, 0.7752, 0.7563], ["B", 0.6844, 0.5973, 0.7581], ["B", 0.4642, 0.9141, 0.8742], ["O", 0.5206, 0.8012, 0.7683], ["B", 0.2024, 0.7514, 0.7192], ["N", 0.6487, 0.7984, 0.7257], ["O", 0.8012, 0.6275, 0.7434], ["O", 0.6146, 0.4953, 0.7023], ["O", 0.0592, 0.511, 0.6614], ["O", 0.642, 0.2082, 0.9289], ["N", 0.8146, 0.1816, 0.9561], ["O", 0.8591, 0.8192, 0.6913], ["Hf", 0.7913, 0.0763, 0.8705], ["B", 0.6759, 0.9628, 0.6563], ["B", 0.3708, 0.2944, 0.8219], ["B", 0.564, 0.8813, 0.9545], ["B", 0.1534, 0.4095, 0.8585], ["O", 0.8897, 0.9711, 0.8488], ["O", 0.8278, 0.7148, 0.6474], ["O", 0.2046, 0.9019, 0.792], ["Hf", 0.881, 0.3492, 0.8346], ["N", 0.9609, 0.1755, 0.7913], ["B", 0.6042, 0.8823, 0.7098], ["N", 0.6146, 0.7536, 0.8395], ["B", 0.834, 0.5173, 0.9491], ["O", 0.8522, 0.4148, 0.7964], ["Hf", 0.2378, 0.5202, 0.671], ["O", 0.5258, 0.253, 0.8773], ["B", 0.4264, 0.4497, 0.7737], ["O", 0.2402, 0.6967, 0.6962], ["O", 0.7849, 0.5012, 0.9222], ["N", 0.0834, 0.3982, 0.8348], ["Hf", 0.7025, 0.3365, 0.8947], ["O", 0.6192, 0.2789, 0.649], ["B", 0.9094, 0.3312, 0.9496], ["B", 0.1966, 0.016, 0.9435], ["O", 0.3076, 0.2704, 0.9023], ["O", 0.3147, 0.1894, 0.6492], ["N", 0.7837, 0.1424, 0.83], ["O", 0.0932, 0.8224, 0.9572], ["O", 0.4692, 0.1028, 0.6865], ["O", 0.4371, 0.6151, 0.693], ["O", 0.8578, 0.6429, 0.9641], ["B", 0.5254, 0.5994, 0.8986], ["O", 0.8008, 0.4768, 0.8542], ["O", 0.5403, 0.9748, 0.6486], ["N", 0.2223, 0.4075, 0.8819], ["O", 0.2083, 0.3633, 0.9612], ["O", 0.7308, 0.9598, 0.7951], ["B", 0.1992, 0.9719, 0.73], ["O", 0.332, 0.2896, 0.8511], ["N", 0.6958, 0.7242, 0.7724], ["O", 0.4755, 0.8643, 0.7132], ["O", 0.1802, 0.3376, 0.6479], ["B", 0.5198, 0.4231, 0.7253], ["B", 0.0861, 0.8823, 0.7788], ["O", 0.8242, 0.6052, 0.8094], ["N", 0.9764, 0.1061, 0.8922], ["O", 0.4302, 0.7836, 0.8628], ["O", 0.6613, 0.8339, 0.6472], ["O", 0.1483, 0.5442, 0.7858], ["N", 0.3954, 0.3081, 0.7135], ["O", 0.2157, 0.8775, 0.7108], ["O", 0.7809, 0.6863, 0.8499], ["N", 0.1696, 0.0751, 0.9664], ["B", 0.9585, 0.7684, 0.9477], ["O", 0.0768, 0.8904, 0.7479], ["N", 0.9926, 0.9778, 0.6505], ["O", 0.376, 0.9642, 0.8726], ["O", 0.8437, 0.3507, 0.686], ["Hf", 0.3886, 0.0591, 0.7853], ["B", 0.0033, 0.0305, 0.8689], ["B", 0.9019, 0.8421, 0.6622], ["Hf", 0.3629, 0.6533, 0.7324], ["O", 0.688, 0.9775, 0.6884], ["O", 0.8339, 0.2779, 0.8783], ["B", 0.9857, 0.149, 0.7616], ["Hf", 0.3203, 0.1081, 0.8792], ["Hf", 0.1347, 0.1509, 0.6714], ["N", 0.9002, 0.8132, 0.9265], ["N", 0.8697, 0.4274, 0.965], ["N", 0.2081, 0.7006, 0.7462], ["N", 0.5668, 0.0407, 0.776], ["B", 0.9221, 0.4103, 0.6622], ["O", 0.2186, 0.8728, 0.6467], ["O", 0.6797, 0.1606, 0.7271], ["O", 0.4978, 0.8718, 0.8162], ["N", 0.672, 0.7156, 0.8931], ["O", 0.5994, 0.9885, 0.8855], ["N", 0.5578, 0.9967, 0.959], ["O", 0.478, 0.4966, 0.8789], ["B", 0.3142, 0.1748, 0.725], ["O", 0.1984, 0.4636, 0.7147], ["O", 0.0061, 0.6439, 0.7772], ["B", 0.8307, 0.1005, 0.8051], ["Hf", 0.1625, 0.3776, 0.7907], ["N", 0.325, 0.0886, 0.7468], ["B", 0.7984, 0.5794, 0.8388], ["O", 0.7832, 0.1006, 0.6475], ["B", 0.6252, 0.101, 0.7506], ["O", 0.2546, 0.0126, 0.9201], ["O", 0.5258, 0.5276, 0.9624], ["B", 0.1186, 0.3218, 0.7217], ["N", 0.359, 0.3814, 0.8004], ["B", 0.5118, 0.7978, 0.839], ["B", 0.8939, 0.5499, 0.7927], ["O", 0.4078, 0.1949, 0.8152], ["B", 0.1207, 0.6288, 0.7698], ["O", 0.9168, 0.0253, 0.7469], ["B", 0.1651, 0.4612, 0.9532], ["O", 0.8677, 0.3687, 0.6348], ["Hf", 0.7984, 0.8242, 0.8118], ["N", 0.1004, 0.2767, 0.7506], ["N", 0.5853, 0.7744, 0.96], ["O", 0.0605, 0.2331, 0.6985], ["B", 0.7881, 0.7623, 0.9105], ["O", 0.4555, 0.6031, 0.9222], ["O", 0.2319, 0.5931, 0.9636], ["Hf", 0.8634, 0.8345, 0.7354], ["N", 0.5235, 0.4968, 0.6488], ["Hf", 0.1258, 0.2631, 0.9151], ["Hf", 0.6243, 0.6532, 0.6767], ["Hf", 0.6737, 0.1668, 0.68], ["B", 0.3406, 0.3726, 0.8778], ["B", 0.6769, 0.7146, 0.8611], ["N", 0.04, 0.3867, 0.9355], ["O", 0.1882, 0.076, 0.7097], ["Hf", 0.3555, 0.8902, 0.6738], ["B", 0.5756, 0.9172, 0.7901], ["N", 0.5493, 0.468, 0.7555], ["O", 0.3587, 0.5147, 0.7616], ["O", 0.1183, 0.0193, 0.8656], ["Hf", 0.49, 0.3212, 0.6712], ["B", 0.6738, 0.1325, 0.9466], ["O", 0.341, 0.6922, 0.6468], ["O", 0.9784, 0.8792, 0.793], ["B", 0.5213, 0.6314, 0.9486]]}, "definitions": "The barrier for holes is the channel's valence edge less the insulator's, and that for electrons is the insulator's conduction edge less the channel's. By our own rule, the glass's valence edge passes over one filled level for every 20 anions, which in oxides usually puts it 0.2 to 0.7 eV under the highest, and with nitrogen can put it further. Its conduction edge passes over up to as many empty levels that are spread over fewer than ten atoms.", "run_times": ["r²SCAN and HSE06 on the channel's crystal (4 atoms): 11 s on 16 vCPUs (Intel Xeon).", "melt, quench and vibrations of the glass with PET-MAD, 6 runs (122 atoms): 2,668 to 2,915 s each on 4 vCPUs (AMD EPYC).", "r²SCAN relaxation of the glass in the DFT code, 6 runs (122 atoms): 206 to 900 s each on 16 vCPUs (AMD EPYC).", "levels of the glass in the DFT code, once with HSE06 and twice with dielectric-dependent PBE0, 6 runs (122 atoms): 377 to 585 s each on 16 vCPUs (AMD EPYC, Intel Xeon).", "melt and quench of the insulator on the channel with PET-MAD, 10 runs (305 atoms): 1,310 to 2,922 s each on 16 vCPUs (AMD EPYC).", "r²SCAN relaxation of the stack in the DFT code, 10 runs (395 atoms): 509 to 1,805 s each on 16 vCPUs (Intel Xeon)."]}